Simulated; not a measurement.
{"formula": "Hf2TaC2", "space_group": "C2/c", "property": "electric field gradients and quadrupole couplings", "method": {"name": "r²SCAN", "program": "dft", "known_error": "In our tests on 74 crystals, 83 quadrupole couplings of various elements lay typically 10% from the measured ones, and within 25% four times in five, though small ones can be far off."}, "notes": ["The gradients are for atoms at rest. Vzz is the tensor's principal value of largest size. A coupling is the size of eQVzz/h, for the isotope's tabulated quadrupole moment Q (Stone, IAEA, INDC(NDS)-0833, 2021). A site's number counts its element's sites in the structure's order.", "Spin–orbit coupling is left out, which can move the gradients at and beside Hf and Ta. In our tests it moved some heavy elements' by next to nothing, and Bi's in Bi₂Se₃ by over half."], "caution": "Some of these results are doubtful; see the notes after them.", "values": {"sites": {"Hf1": {"Vzz_1e21_V_per_m2": -21.1, "asymmetry": 0.33, "Vzz_axis": "towards a neighbouring C", "isotope": "177Hf", "quadrupole_coupling_size_MHz": 1722, "highest_NQR_line_MHz": 365}, "Hf2": {"Vzz_1e21_V_per_m2": 38.2, "asymmetry": 0.04, "Vzz_axis": "at 89° to its shortest bond (to C)", "isotope": "177Hf", "quadrupole_coupling_size_MHz": 3111, "highest_NQR_line_MHz": 666}, "Ta": {"Vzz_1e21_V_per_m2": -22.8, "asymmetry": 0.6, "isotope": "181Ta", "quadrupole_coupling_size_MHz": 1750, "highest_NQR_line_MHz": 361}, "C": {"Vzz_1e21_V_per_m2": 0.42, "asymmetry": 0.53}}}, "structure": {"cell": {"a": 5.53, "b": 9.81, "c": 5.527, "beta": 107.91}, "sites": [["Hf", "4e", 0, 0.0757, 0.25], ["Hf", "4e", 0, 0.7532, 0.25], ["Ta", "4e", 0, 0.4379, 0.25], ["C", "8f", 0.2424, 0.4172, 0.0004]], "relaxed_in": "r²SCAN", "starting_structure": "a calculated one from the Alexandria database"}, "ground_state": {"method": "r²SCAN", "program": "dft", "energy_above_hull_meV_per_atom": 79, "magnetic_order": "none"}, "notes_on_the_results": {"notes": ["At Ta and C, a coarser mesh of k-points may change the gradient by up to a quarter, or by 0.04 × 10²¹ V/m² where it is small."]}, "run_times": {"this_property": ["r²SCAN single point with electric field gradients, 2 runs (10 atoms): 24 s (1,440 k-points) and 48 s (2,700 k-points) on 16 vCPUs (AMD EPYC)."]}}